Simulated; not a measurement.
{"property": "adsorption energy", "adsorbate": "MgCp2", "adsorbate_name": "bis(cyclopentadienyl)magnesium", "adsorbate_formula": "C10H10Mg", "surface": "bare rutile SnO₂(110)", "series": ["Adsorption of the compounds MCp2 on bare rutile SnO₂(110), changing the central atom M", "Adsorption of MgCp2 on bare oxides, changing the oxide", "Adsorption of MgCp2 on rutile SnO₂(110), changing how the surface is ended"], "definition": "The energy of the slab with one adsorbate, less those of the relaxed clean slab and the free adsorbate, so that a negative one means binding. It has no zero-point, thermal or spin–orbit term.", "method": "Plane-wave PAW DFT, with a dipole correction and Gaussian smearing of 0.01 eV, extrapolated to none. r²SCAN+rVV10 relaxed the slabs at a cutoff of 570 eV with the Γ point. rev-vdW-DF2, RPBE-D3, HSE06-D3 and ωB97M-V are self-consistent single points on those structures, at 510 eV (570 for ωB97M-V). D3 is the dftd3 library's, with zero damping for RPBE and Becke–Johnson damping for HSE06. The free adsorbate is in a box, at Γ, relaxed from a conformer that the learned potential OrbMol chose. The DFT code's cutoffs are the middle of a smooth edge, and its single points have its search for lower electronic states. The slab's runs have no spin, and that with the adsorbate was tested for a magnetic state.", "slab": "The slab was cut from the bulk crystal, with 4 trilayers, of which the lowest 2 are held. Its back is bare and relaxed. Its cell has 96 O and 48 Sn, and one adsorbate on one side, which is 0.78 per nm².", "search": "The learned potential PET-MAD with D3 and another learned potential proposed poses from 240 starts and 48 further moves. DFT took a few steps in 14 trials, and went on to relax 2. The search was for the whole molecule, and didn't look for its reactions, whose products may lie much lower. A further search with PET-MAD, from 80 more starts, let the molecule's ligands slip on its metal, and DFT's trials include its best whole poses. Starts were put in contact, so a barrier may lie between the gas and a structure here.", "known_errors": "Against 25 measured energies of small molecules on bare MgO, TiO₂ and ZnO, r²SCAN+rVV10 passed our check. It missed them by 0.12 eV on average (20% of their mean), always binding too strongly, and changes between like cases by 0.08 eV (23%). The other methods' errors in the energies were 9% in rev-vdW-DF2, 17% in RPBE-D3, 24% in HSE06-D3 and 19% in ωB97M-V. None of those adsorbates had Mg, so this case counts as unchecked. In 76 adsorptions of molecules on silicon and, less often, its oxide and nitride, mostly weak ones, the mean differences from our values corrected to CCSD(T) were 8% (0.05 eV) for r²SCAN+rVV10, 10% for rev-vdW-DF2, 12% for ωB97M-V, 15% for RPBE-D3 and 17% for HSE06-D3. In 70 random cases, two searches that were at least as thorough as this one differed by over 0.05 eV in five (by up to 1.2 eV, or about 50%), and in a sixth only one of them found a minimum with the molecule whole. So a lower structure is missed in a few per cent or more. In 25 cases, 1.3 to 2 times the area moved the energy by 0.02 eV on average (1%), and 0.19 at most. In 27 cases on nine crystalline faces, a slab half as thick again moved it by 0.01 eV on average (1%) and 0.08 at most, but on rutile TiO₂(110) the thickness moved it by up to 0.3 eV (12%).", "notes": ["A ligand has slipped or loosened, so that 3 of the molecule's 10 Mg–C bonds are still near a normal length.", "Binding on this face changes with the number of layers. On the bare slab, split water is bound about 0.1 eV (6%) more weakly than with five or six."], "doubts": ["Some of these results are doubtful; see the notes after them."], "adsorption_energy_eV": {"r²SCAN+rVV10": -3.4, "rev-vdW-DF2": -2.96, "RPBE-D3": -2.75, "HSE06-D3": -3.49, "ωB97M-V": -3.44}, "agreement": "The 5 functionals agree on the sign. They span 0.74 eV, or 22% of r²SCAN+rVV10's value.", "in_r²SCAN+rVV10": {"geometry": {"about": "A bond here is a distance within 0.4 Å of the sum of two covalent radii, or 0.3 Å with H.", "binding": "Its Mg is bonded to 2 O of the surface; 2 of its C are each bonded to 1 Sn of the surface. Within the adsorbate 7 Mg–C bonds opened.", "bonds_to_the_surface": {"adsorbate Mg (which had bonds to 10 C) to surface O (which had bonds to 2 Sn)": {"ang": [1.93, 1.97], "bond_index_ICOBI": [0.17, 0.18]}, "adsorbate C (which had bonds to 2 C, 1 H and 1 Mg) to surface Sn (which had bonds to 5 O)": {"ang": [2.39, 2.43], "bond_index_ICOBI": [0.42, 0.38]}}, "height_of_its_lowest_C_over_the_outermost_O_ang": 0.91, "its_most_changed_bonds_free_and_adsorbed_ang": {"Mg–C": [[2.322, 4.062], [2.322, 4.013], [2.322, 3.434], [2.322, 3.202]], "C–C": [[1.418, 1.48], [1.418, 1.379], [1.418, 1.454], [1.418, 1.385]], "C–H": [[1.08, 1.098], [1.08, 1.096], [1.08, 1.094], [1.08, 1.092]]}, "largest_move_in_the_slab_but_for_H_ang": {"Sn": 0.41}, "shortest_distance_to_its_periodic_images_ang": 4.37}, "parts_of_the_energy_eV": {"straining_the_slab": 2.19, "straining_the_adsorbate": 3.93, "between_its_periodic_images_without_the_slab": -0.01, "joining_the_two_in_those_shapes": -9.51}, "rVV10's_term_within_the_whole_eV": -0.87, "bader_charges_e": {"net_on_the_adsorbate's_atoms": 0.77, "at_its_closest_bonds_before_and_after": {"adsorbate Mg (which had bonds to 10 C)": [1.71, 1.73], "surface O (which had bonds to 2 Sn)": [-1.22, -1.41], "adsorbate C (which had bonds to 2 C, 1 H and 1 Mg)": [-0.2, -0.3], "surface Sn (which had bonds to 5 O)": [2.53, 2.45]}}, "dipole_of_the_free_adsorbate_debye": 0.0, "shift_of_the_vacuum_level_on_adsorption_eV": -1.67, "structure": {"about": "In Å, from the slab's nearest atom, with z along the outward normal.", "cell_ang": [[11.709, 0.0, 0.0], [4.018, 10.997, 0.0], [0.0, 0.0, 34.0]], "adsorbate": ["Mg -0.99 -1.01 1.31", "C 0.94 -1.50 2.73", "C 2.02 -1.62 1.88", "C 1.90 -2.86 1.15", "C 0.69 -3.50 1.62", "C 0.10 -2.68 2.57", "H 0.78 -0.70 3.44", "H 2.81 -0.90 1.77", "H 2.78 -3.51 0.99", "H 0.39 -4.51 1.37", "H -0.75 -2.95 3.18", "C -2.63 2.64 1.01", "C -3.87 1.84 1.05", "C -3.62 0.73 1.85", "C -2.28 0.78 2.32", "C -1.69 1.95 1.83", "H -2.69 3.73 1.00", "H -4.86 2.29 0.91", "H -4.34 -0.05 2.09", "H -1.87 0.16 3.12", "H -0.69 2.29 2.05"], "nearest_atoms_of_the_slab": ["O 0.00 0.00 0.00", "O -2.37 -1.66 0.07", "O -6.32 3.74 0.11", "O -3.76 5.60 0.10", "Sn 1.99 -2.62 -1.23", "Sn -1.87 2.86 -1.28", "Sn -4.45 1.06 -1.35", "O 4.08 -2.71 -1.13", "O -3.91 3.03 -1.51", "O 1.37 -4.61 -1.22", "Sn -1.24 -0.79 -1.45", "O -1.21 4.83 -1.15", "O -6.50 1.12 -1.15", "O 2.63 -0.65 -1.19", "O -2.41 0.87 -1.44", "Sn -0.62 -4.49 -1.49", "Sn -5.07 4.70 -1.14", "O -0.09 -2.52 -1.35", "O 2.70 1.94 0.16", "O 0.21 2.75 -1.11", "Sn 5.26 -4.45 -1.06", "O -5.02 -0.91 -1.09", "Sn -7.69 2.86 -1.04", "O -1.22 -6.41 -1.10", "Sn 1.42 1.04 -1.07", "Sn 4.66 -0.80 -1.46", "O 6.58 -3.55 0.17"]}}, "orbital_levels_from_the_vacuum_eV": {"about": "A thin slab's edges differ from a thick crystal's, and may be those of either face. An empty level within 1.2 eV of the vacuum is left out.", "r²SCAN+rVV10": {"clean_slab_over_the_whole_zone": {"highest_filled": -7.83, "lowest_empty": -6.4}, "free_adsorbate": {"highest_filled": -5.53}, "with_the_adsorbate_on_the_mesh": {"highest_filled": -5.95, "lowest_empty": -4.67, "shares_of_those_on_the_adsorbate": [0.9, 0.02]}}, "HSE06": {"clean_slab_over_the_whole_zone": {"highest_filled": -8.64, "lowest_empty": -6.22}, "free_adsorbate": {"highest_filled": -5.96}, "with_the_adsorbate_on_the_mesh": {"highest_filled": -6.39, "lowest_empty": -4.46, "shares_of_those_on_the_adsorbate": [0.92, 0.02]}}}, "notes_on_the_results": {"doubts": ["It counts as whole, but has 7 Mg–C bonds stretched by over 18%, and so has gone part of the way to a reaction."]}, "runs_below": "They are those on the slab with its adsorbate, and any that ran out of memory. The references' had like inputs, and are left out with their warnings. The first steps were stopped after six on purpose, which the DFT code can call a failure.", "run_times": ["relaxations with a learned potential, and not DFT (165 atoms): 47 s on one shared H100.", "search for poses with the learned potential PET-MAD-S 1.6.0 and D3, 2 runs (165 atoms): 1,660 to 1,826 s each on 16 vCPUs (AMD EPYC).", "r²SCAN+rVV10 first steps from several poses in the DFT code, 4 runs (165 atoms): 256 to 589 s each on 8 vCPUs (AMD EPYC).", "r²SCAN+rVV10 relaxation, 2 runs (165 atoms): 294 to 434 s each on 8 vCPUs (AMD EPYC).", "run in the DFT code that needed more memory, 2 runs: 147 to 858 s each on 8 vCPUs (AMD EPYC).", "r²SCAN+rVV10 single point (165 atoms): 339 s on 16 vCPUs (AMD EPYC).", "rev-vdW-DF2 and RPBE single points (165 atoms): 88 s on 8 vCPUs (Intel Xeon).", "HSE06 single point (165 atoms): 677 s on 8 vCPUs (AMD EPYC).", "ωB97M-V single point (165 atoms): 1,875 s on 16 vCPUs (Intel Xeon)."]}